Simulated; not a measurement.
{"formula": "CuMg30TiO32", "space_group": "P4/mmm", "property": "orbital make-up of the electronic states", "method": {"name": "r²SCAN+U (U = 1.4 eV on Ti), with Löwdin's projections of the states", "program": "our DFT code", "known_error": "In our tests on eleven compounds of Cr to Ni, VASP's U, which acts on other orbitals than our DFT code's, gave the d states 1 to 9 points more of the valence edge, in one made the lowest empty state another band's, and moved the d states' centre up by up to 0.4 eV and the anion's p down by up to 0.6 in the five where those were compared, while another choice of orbitals often changes a share by 10 to 60% of itself."}, "notes": ["Our DFT code projects the states on free atoms' orbitals, made orthogonal by Löwdin's method, and our own script averages over energy, so counts and shares are approximate.", "A shell's centre is the mean energy of the middle 80% of its filled states, over all its element's atoms, and its marks are the means around their 10% and 90% points. Its count includes its share of the bonds, so a formally empty shell has one too.", "What a shell has below the lowest energy that is counted, as in the 2s bands of N, O and F, is left out, so its count can be short.", "Energies are from the valence-band top, and states are counted down to −12 eV. A shell may have gaps between its marks, so its centre is a mean and needn't be a level. Weight in a distant band can pull a mark far out, and the centre too.", "The U lowers the filled states of the shell that it acts on and raises the empty ones, so these figures depend on its size.", "The shares of the highest filled and the lowest empty state are means over any states that are degenerate with them. Those within 0.3 eV can differ, since a flatter band nearby can outweigh that state.", "The rest of the states lies in shells that aren't named, such as most elements' outer s, or in no orbital, as between the atoms. Most metals' empty p shells aren't projected on, so their neighbours' counts and shares take in part of that weight.", "The remaining notes are on the crystal's structure and ground state.", "r²SCAN binds monovalent Cu in oxides too weakly against divalent Cu and the metal, by about 0.1 eV for each Cu atom in our test against measurement. So it makes Cu₂O unstable against CuO and Cu, though the real one is stable.", "r²SCAN+U can choose the wrong magnetic order, or give one to a crystal that really has none.", "A U can give moments to a compound with one d electron that really has none, as it does the metal SrVO₃, and VO₂, whose ions really pair."], "caution": "The crystal's structure or ground state is in some doubt; see the notes after the results.", "structure": {"cell": {"a": 8.433, "c": 8.438}, "sites": [["Cu", "1a", 0, 0, 0], ["Mg", "1c", 0.5, 0.5, 0], ["Mg", "1d", 0.5, 0.5, 0.5], ["Mg", "2e", 0, 0.5, 0.5], ["Mg", "2f", 0, 0.5, 0], ["Mg", "4j", 0.2483, 0.2483, 0], ["Mg", "4k", 0.2514, 0.2514, 0.5], ["Mg", "8s", 0.2517, 0, 0.245], ["Mg", "8t", 0.2501, 0.5, 0.2489], ["Ti", "1b", 0, 0, 0.5], ["O", "2g", 0, 0, 0.2684], ["O", "2h", 0.5, 0.5, 0.2509], ["O", "4i", 0, 0.5, 0.2523], ["O", "4l", 0.2611, 0, 0], ["O", "4m", 0.2512, 0, 0.5], ["O", "4n", 0.2514, 0.5, 0], ["O", "4o", 0.2502, 0.5, 0.5], ["O", "8r", 0.2491, 0.2491, 0.2503]], "relaxed_in": "r²SCAN+U (U = 1.4 eV on Ti)", "starting_structure": "a calculated one from the Materials Project"}, "values": {"filled_shells": {"Cu 3d": {"electrons_per_atom": 9.9, "centre_eV": -0.8, "lower_mark_eV": -2.8, "upper_mark_eV": 0.0}, "Ti 3d": {"electrons_per_atom": 2.2, "centre_eV": -4.13, "lower_mark_eV": -7.6, "upper_mark_eV": -0.7}, "O 2p": {"electrons_per_atom": 5.5, "centre_eV": -5.32, "lower_mark_eV": -7.2, "upper_mark_eV": -4.0}}, "shares_within_0.3_eV_of_the_valence_band_top_percent": {"Cu 3d": 82, "O 2p": 15, "the rest": 3}, "shares_within_0.3_eV_of_the_conduction_band_bottom_percent": {"Ti 3d": 85, "O 2p": 11, "Cu 3d": 1, "the rest": 3}, "shares_of_the_highest_filled_state_percent": {"Cu 3d": 82, "O 2p": 16, "the rest": 2}, "shares_of_the_lowest_empty_state_percent": {"Ti 3d": 86, "O 2p": 10, "the rest": 4}, "other_spins_edge_below_the_valence_band_top_eV": 0.01, "other_spins_edge_above_the_conduction_band_bottom_eV": 0.6, "top_and_bottom_have_opposite_spins": false}, "ground_state": {"method": "r²SCAN+U", "program": "our DFT code", "energy_above_hull_meV_per_atom": 46, "magnetic_order": "ferromagnetic", "kind_of_order_is_decided_in_this_method": false}, "notes_on_the_results": {"notes": ["The remaining notes are on the crystal's structure and ground state.", "The magnetic order is undecided, since the lowest states are too close to rank with confidence. The spins lie 8.4 Å or more apart and hardly couple, so they would be paramagnetic at all but the lowest temperatures.", "The electrons with a U may settle in several states, and this is the lowest that a search found in this cell."]}, "run_times": {"this_property": ["Our DFT code, r²SCAN+U single point with density of states (64 atoms, 3×3×3 k-mesh, 7×7×7 k-mesh for the density of states, spin-polarised): 4.4 min on 16 vCPUs (Intel Xeon)."]}}